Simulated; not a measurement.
{"formula": "NaUO2F2", "space_group": "P2_1/c", "property": "magnetic ground state among collinear orders", "method": {"name": "r²SCAN+U (U = 1 eV on uranium)", "program": "dft", "known_error": "On oxides and halides of Ce and uranium we have tested it on only two measured magnets, which are too few to give its error."}, "notes": ["The moments are spins alone, and a site's is that within a sphere whose radius is about 0.4 of its atom's shortest bond.", "The values with spin–orbit coupling rest on a further run, with no atom moved and the spins started along c. All the others leave it out. A small change in an actinide's spin doesn't show that the coupling matters little.", "The moments on uranium are the spins alone, without the orbital moment, which opposes the spin and is usually as large or larger. The real moments on uranium, and their order, may be quite different, or they may vanish.", "In our tests on UO₂, CeO₂ and CeF₃, the gap in r²SCAN+U was about 1 to 3 eV too narrow (against the measured gaps in Chen and Kaltsoyannis, J. Phys. Chem. C 126, 11426, 2022; Lukens et al., Chemical Science, 2023; and Itoh et al., Journal of Luminescence, 2009).", "With spin–orbit coupling a gap in r²SCAN+U is usually too narrow, so it needn't be nearer the real one than the gap without."], "caution": "Some of these results are doubtful; see the notes after them.", "structure": {"cell": {"a": 8.136, "b": 5.701, "c": 7.957, "beta": 100.6}, "sites": [["Na", "4e", 0.1625, 0.2365, 0.3525], ["U", "4e", 0.3334, 0.7405, 0.187], ["O", "4e", 0.3176, 0.6264, 0.9316], ["O", "4e", 0.4371, 0.0771, 0.7972], ["F", "4e", 0.0939, 0.5681, 0.1869], ["F", "4e", 0.1917, 0.0534, 0.0957]], "relaxed_in": "r²SCAN+U (U = 1 eV on uranium)", "starting_structure": "a guess, made by putting other elements into another crystal's structure, and relaxing or resizing it with learned potentials"}, "values": {"magnetic_order": "antiferromagnetic", "kind_of_order_is_decided_in_this_method": true, "net_moment_μB_per_formula_unit": 0.0, "site_moments_μB": {"U": [0.91, -0.91]}, "with_spin_orbit": {"sizes_of_spin_moments_μB": {"U": 0.84}}, "without_it_on_the_same_k_points": {"sizes_of_spin_moments_μB": {"U": 0.91}}, "list_of_orders": [{"order": "spins opposed in all of the U–U pairs at 3.93 Å, all at 3.98 Å and all at 6.31 Å", "energy_meV_per_magnetic_atom": -5.6}, {"order": "the ground state's order (spins opposed in all of the U–U pairs at 3.93 Å, all at 3.98 Å and none at 6.31 Å)", "energy_meV_per_magnetic_atom": -5.6}, {"order": "spins opposed in none of the U–U pairs at 3.93 Å, all at 3.98 Å and all at 6.31 Å", "energy_meV_per_magnetic_atom": -3.6}, {"order": "spins opposed in none of the U–U pairs at 3.93 Å, all at 3.98 Å and none at 6.31 Å", "energy_meV_per_magnetic_atom": -3.6}, {"order": "parallel spins", "energy_meV_per_magnetic_atom": 0}]}, "ground_state": {"method": "r²SCAN+U", "program": "dft", "energy_above_hull_meV_per_atom": 7}, "notes_on_the_results": {"notes": ["By their coarse meshes of k-points, the list's energies can be several meV off.", "Spins are opposed in all of the U–U pairs at 3.93 Å and in all at 3.98 Å. The spins form alternating (101) layers, 2.6 Å apart. The pairs that O bridges at over 140° are U–O–U at 3.98 Å (140°), all opposed.", "This is the lowest state found from 14 collinear starts. The list's distances and energies, per U, are from rougher runs with fewer k-points, on the structure relaxed from parallel spins. With the full k-points, and relaxed only where that promised a gain, this state lies 5.6 meV per U below parallel spins. Relaxing this order promised next to no gain, so its structure is the one to which the parallel start relaxed. The list leaves out further states, from −2.8 up.", "The electrons with a U may settle in several states, and this is the lowest that a search found in this cell."]}}